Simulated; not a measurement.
{"formula": "GdC2", "space_group": "I4/mmm", "property": "an error bar on a formation energy", "method": {"name": "BEEF-vdW's ensemble, starting from the crystal as relaxed in r²SCAN", "program": "VASP 6.6.1", "settings": {"compare": "elements"}, "run_in": "BEEF-vdW", "as_run": ["Energies in BEEF-vdW, by VASP. Each spread is one standard deviation over its ensemble of functionals, with the structures and densities held.", "The crystal was relaxed again in BEEF-vdW, from its ground state's magnetic order, and its volume grew by 3.3%."], "by_quantity": ["formation energy: BEEF-vdW, with its ensemble's spread"], "in_general": "The crystal, its elements and competing phases are relaxed in BEEF-vdW, which has an ensemble of variants (Wellendorff et al., 2012). All variants are GGAs with the same dispersion, so their spread misses shared errors. Of our 124 nonmagnetic compounds, 65% had a measured enthalpy within one spread. BEEF-vdW's formation enthalpies averaged 0.18 eV per atom too shallow for insulators, 0.12 for carbides, nitrides and borides, and about right for intermetallics. VASP gives the energies, their parts, forces and stresses, and ASE makes the ensemble's members from the parts. Our own scripts step the structures to their minima, take differences between phases, and work out the members' spread and shares."}, "notes": ["Energies in BEEF-vdW, by VASP. Each spread is one standard deviation over its ensemble of functionals, with the structures and densities held.", "It wasn't set against any competing phase.", "All the ensemble's functionals are GGAs, so its spread leaves out what a U or exact exchange would do to d or f electrons with moments. Our 124 test compounds had no moments."], "structure": {"cell": {"a": 3.723, "c": 6.266}, "sites": [["Gd", "2a", 0, 0, 0], ["C", "4e", 0, 0, 0.397]], "relaxed_in": "r²SCAN", "starting_structure": "a calculated one from the Materials Project"}, "values": {"formation_energy_in_BEEF-vdW_in_eV_per_atom": -0.247, "spread_of_the_formation_energy_over_BEEF-vdW's_ensemble_in_eV_per_atom": 0.145}, "notes_on_the_results": {"notes": ["The crystal was relaxed again in BEEF-vdW, from its ground state's magnetic order, and its volume grew by 3.3%.", "Formation energy: −0.247 eV per atom, with a spread of 0.145, from hcp Gd (space group P6_3/mmc, antiferromagnetic in BEEF-vdW, unlike the real metal) and graphite (space group P6_3/mmc)."], "on_the_method": {"uncertainty_of_the_calculation": {"formation energy": "0.14 eV per atom"}}}, "run_times": {"this_calculation": ["VASP, BEEF-vdW single point, 2 runs (6 atoms, spin-polarised): 21 s (75 k-points, light settings) and 72 s (512 k-points) on 16 vCPUs (Intel Xeon).", "The learned potential PET-OMat, finite-difference Hessian to precondition DFT's relaxation (6 atoms): 10 s on 4 vCPUs (Intel Xeon).", "VASP, BEEF-vdW relaxation (6 atoms, 216 k-points, spin-polarised, 4 steps): 2.0 min on 16 vCPUs (Intel Xeon).", "VASP, BEEF-vdW single point with its error ensemble, 3 runs: from 32 s (4 atoms, 3,872 k-points) to 2.9 min (2 atoms, 2,025 k-points, spin-polarised) on 16 vCPUs (AMD EPYC), summing to 5.2 min.", "Together these used 2.4 vCPU-hours."]}}